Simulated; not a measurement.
{"formula": "C12H16BrNO3", "space_group": "P-1", "property": "relaxed structure and formation energy", "method": {"name": "r²SCAN+rVV10", "program": "dft", "known_error": "On molecular and organic crystals with hydrogen in our tests, none with a Hubbard U, it put 14 formation energies 0.1 eV per atom below their measured enthalpies, and made volumes 5% too small, on average. Its competing phases and elements may have used any of our builds. Put on one zero, their energies agreed within 0.13 meV per atom in nine of ten, but about one magnetic run in fifty ended in another state."}, "notes": ["The hull is built from a list of measured and predicted phases of these elements, in the same method. Most of those were relaxed by a learned potential and then loosely by DFT, which in a few left the potential's cell as it was.", "The formation energy leaves out zero-point energy, which matters with so much hydrogen.", "The cohesive energy is relative to free atoms, and not to free molecules.", "An organic compound can lie far above the hull and still keep, since its bonds change only over high barriers.", "The groups are judged by their atoms' distances, and leave out bonds to metals.", "A label such as C1 counts that element's sites, in the structure's order.", "The formation energy is relative to graphite, H₂ molecules, O₂ molecules, N₂ molecules and solid Br₂.", "Our list of phases has no other structure of this formula, so none was compared.", "In a crystal of molecules, the gap in r²SCAN+rVV10 was typically 35 to 45% narrower than by G₀W₀ in our tests."], "structure": {"cell": {"a": 7.975, "b": 9.009, "c": 9.109, "alpha": 71.52, "beta": 86.9, "gamma": 72.32}, "sites": [["C", "2i", -0.0028, 0.2961, 0.489], ["C", "2i", 0.0598, 0.2252, 0.2397], ["C", "2i", 0.1364, 0.2324, 0.3853], ["C", "2i", 0.1976, 0.4938, 0.2618], ["C", "2i", 0.2628, 0.0672, 0.4737], ["C", "2i", 0.2844, 0.7495, 0.1748], ["C", "2i", 0.3067, 0.7823, 0.0008], ["C", "2i", 0.3759, 0.3383, 0.9309], ["C", "2i", 0.4282, 0.7884, 0.2458], ["C", "2i", 0.4143, 0.3554, 0.7632], ["C", "2i", 0.4932, 0.7271, 0.9601], ["C", "2i", 0.5085, 0.5009, 0.295], ["H", "2i", -0.014, 0.1362, 0.2736], ["H", "2i", 0.0288, 0.6562, 0.8266], ["H", "2i", 0.0589, 0.3008, 0.5907], ["H", "2i", 0.083, 0.7869, 0.4722], ["H", "2i", 0.0903, 0.5829, 0.5726], ["H", "2i", 0.1642, 0.1834, 0.1662], ["H", "2i", 0.1503, 0.81, 0.1981], ["H", "2i", 0.1936, -0.025, 0.5123], ["H", "2i", 0.2214, 0.7342, 0.9516], ["H", "2i", 0.2398, 0.3834, 0.9591], ["H", "2i", 0.3212, 0.0742, 0.5757], ["H", "2i", 0.2968, 0.3776, 0.6942], ["H", "2i", 0.3677, 0.0278, 0.4001], ["H", "2i", 0.4025, 0.7825, 0.3659], ["H", "2i", 0.4439, 0.9071, 0.1796], ["H", "2i", 0.482, 0.2597, 0.1609], ["O", "2i", 0.0518, 0.5698, 0.2003], ["O", "2i", 0.2556, 0.3373, 0.346], ["O", "2i", 0.4136, 0.6419, 0.6415], ["N", "2i", 0.3279, 0.5704, 0.2516], ["Br", "2i", 0.2083, 0.025, 0.8979]], "relaxed_in": "r²SCAN+rVV10", "before_relaxation": {"source": "a measured one from the Crystallography Open Database", "space_group": "P-1", "cell": {"a": 8.137, "b": 9.213, "c": 9.283, "alpha": 71.34, "beta": 87.74, "gamma": 73.34}, "sites": [["C", "2i", 0.001, 0.2964, 0.479], ["C", "2i", 0.0604, 0.2354, 0.2314], ["C", "2i", 0.1359, 0.2404, 0.3758], ["C", "2i", 0.1927, 0.4997, 0.2604], ["C", "2i", 0.26, 0.0804, 0.4614], ["C", "2i", 0.2817, 0.7496, 0.1728], ["C", "2i", 0.3065, 0.7786, 0.0033], ["C", "2i", 0.385, 0.3383, 0.9206], ["C", "2i", 0.4219, 0.7892, 0.2444], ["C", "2i", 0.4261, 0.3523, 0.7575], ["C", "2i", 0.4911, 0.7227, 0.9699], ["C", "2i", 0.4967, 0.5077, 0.3002], ["H", "2i", 0.001, 0.152, 0.259], ["H", "2i", 0.014, 0.666, 0.82], ["H", "2i", 0.052, 0.307, 0.569], ["H", "2i", 0.067, 0.78, 0.487], ["H", "2i", 0.077, 0.599, 0.573], ["H", "2i", 0.152, 0.198, 0.17], ["H", "2i", 0.169, 0.802, 0.191], ["H", "2i", 0.203, 0.001, 0.49], ["H", "2i", 0.236, 0.736, 0.962], ["H", "2i", 0.278, 0.374, 0.944], ["H", "2i", 0.314, 0.083, 0.551], ["H", "2i", 0.324, 0.369, 0.697], ["H", "2i", 0.354, 0.052, 0.401], ["H", "2i", 0.401, 0.788, 0.343], ["H", "2i", 0.436, 0.891, 0.186], ["H", "2i", 0.484, 0.267, 0.131], ["O", "2i", 0.0501, 0.5734, 0.2024], ["O", "2i", 0.2509, 0.3454, 0.3392], ["O", "2i", 0.4308, 0.6301, 0.6321], ["N", "2i", 0.321, 0.575, 0.2513], ["Br", "2i", 0.2154, 0.0119, 0.8963]]}}, "values": {"formation_energy_eV_per_atom": -0.262, "energy_above_hull_meV_per_atom": 197, "cohesive_energy_eV_per_atom": 4.65, "band_gap_eV": 3.86, "gap_is_direct": false, "least_direct_gap_eV": 3.87, "density_g_per_cm3": 1.7, "volume_Å3_per_atom": 8.95, "magnetic_order": "none", "covalent_groups_of_non_metals_per_formula_unit": {"C12H16BrNO3": 1}, "dimensions_of_bonding": 0, "is_polar": false, "nearest_neighbours_Å": {"C–H": 1.08, "C–O": 1.21, "C–N": 1.4, "C–Br": 2.0}, "neighbours": {"C1, C2 and C5": "3 H at 1.09 Å and 1 C at 1.51 to 1.52 Å", "C3": "1 O at 1.49 Å and 3 C (1 at 1.51 and 2 at 1.52 Å)", "C4": "2 O at 1.22 and 1.32 Å and 1 N at 1.40 Å", "C6": "1 H at 1.09 Å, 1 N at 1.48 Å and 2 C at 1.52 and 1.53 Å", "C7": "1 H at 1.09 Å, 2 C at 1.48 and 1.53 Å (C–C–C 113°) and 1 Br at 2.00 Å", "C8": "1 H at 1.08 Å and 2 C at 1.34 and 1.51 Å (C–C–C 121°)", "C9": "2 H at 1.09 Å (110° apart) and 2 C at 1.52 and 1.53 Å (C–C–C 99°)", "C10": "1 H at 1.09 Å and 3 C (1 at 1.51 and 2 at 1.53 Å)", "C11": "1 H at 1.08 Å and 2 C at 1.34 and 1.48 Å (C–C–C 121°)", "C12": "1 O at 1.21 Å, 1 N at 1.41 Å and 1 C at 1.53 Å", "H1, H2, H3, H4, H5, H6, H7, H8, H9, H10, H11, H12, H13, H14, H15 and H16": "1 C at 1.08 to 1.09 Å", "O1 and O3": "1 C at 1.21 to 1.22 Å", "O2": "2 C at 1.32 and 1.49 Å (121° apart)", "N": "3 C (1 at 1.40, 1 at 1.41 and 1 at 1.48 Å)", "Br": "1 C at 2.00 Å"}, "lowest_mixture_of_other_formulas": [{"formula": "C", "share_of_atoms": 0.318}, {"formula": "H2O", "space_group": "R-3", "share_of_atoms": 0.273, "formation_energy_eV_per_atom": -1.067, "structure_is_from": "the Materials Project"}, {"formula": "CH4", "space_group": "I-43m", "share_of_atoms": 0.227, "formation_energy_eV_per_atom": -0.258, "structure_is_from": "the Materials Project"}, {"formula": "NH4Br", "space_group": "P-43m", "share_of_atoms": 0.182, "formation_energy_eV_per_atom": -0.6, "structure_is_from": "the Materials Project"}], "energy_above_that_mixture_meV_per_atom": 197}, "measured": ["Measured at an unlisted temperature: a = 8.137 Å, b = 9.213 Å, c = 9.283 Å, α = 71.34°, β = 87.74° and γ = 73.34° (Yeung et al., Journal of the American Chemical Society, 2006; COD 4101492). The relaxed volume is 6.3% smaller. In the measured cell, the relaxed fractional coordinates put every atom but H within 0.19 Å of its measured place, and every H within 0.34 Å. A measured place of H is often rough, above all where it was found with X-rays, which hardly see H and put it too near the atom that it is bonded to."], "notes_on_the_results": {"notes": ["DFT reaches this structure both by itself and after a learned potential has taken the relaxation's first steps. No distortion of lower symmetry was looked for, except any that an order of spins or orbitals brings, so the crystal may be unstable against one.", "Its volume ends 6% smaller than in the measured structure from which it began. The calculation leaves out thermal and zero-point expansion.", "The strongest bonds, judged by their lengths, form separate C₁₂H₁₆O₃NBr groups, and the shortest contact between those is H–H at 2.10 Å. Between atoms other than H it is C–O at 3.37 Å.", "No moments survive from a start with parallel spins.", "The band gap is indirect, from the zone-boundary point k = (0.5, 0, −0.5) to Γ. The least direct gap lies at Γ. Here k is in the reciprocal axes of the conventional cell."]}, "run_times": {"relaxation_and_ground_state": ["The learned potential PET-MAD, first guess at the structure, which DFT may not use (66 atoms): 40 s on 4 vCPUs (AMD EPYC).", "r²SCAN+rVV10 single point, 2 runs (66 atoms, 18 k-points, spin-polarised): 10 to 23 s each on 16 vCPUs.", "r²SCAN+rVV10 relaxation, 3 runs (66 atoms): from 19 s (80 k-points, 2 steps) to 32 s (18 k-points, 16 steps) on 16 vCPUs (AMD EPYC), summing to 73 s.", "r²SCAN+rVV10 single point with band energies, 2 runs (66 atoms, 18 k-points): 13 s (bands at 29 k-points) and 21 s (bands at 77 k-points) on 16 vCPUs (AMD EPYC).", "Together these used 40 vCPU-minutes."]}}